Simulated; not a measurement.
{"formula": "Ba4Zr3TiO12", "space_group": "I4mm", "property": "barrier to an ion's migration", "of": {"ion": "O", "charge": -2, "mechanism": "vacancy", "path": "the easiest"}, "method": {"name": "r²SCAN in a supercell, on paths from nudged elastic bands in the learned potential PET-MAD", "program": "The DFT code, with UPET 0.3.1 and ASE 3.30 for the paths", "known_error": "For doubly charged ions in crystals without moments we have compared only four barriers with measurements, which plain r²SCAN missed by 0.1 to 0.3 eV, three of them too low."}, "notes": ["The barrier is the least energy, above the lowest form of one isolated vacancy, at which the hops that were found join into an endless path. The energy to make the vacancy, its binding to other defects, and zero-point motion are left out.", "The supercell has 80 atoms and repeats every 11.7 Å, with the crystal's lattice held. The vacancy is made by removing O²⁻, against a uniform background charge, so no polaron goes with it.", "The potential's own values and the size corrections come from structures that the learned potential PET-MAD relaxed and DFT didn't. The potential was trained on r²SCAN, and has no notion of charge.", "Each energy has its own size correction, for the strain between the defect and its periodic copies, which the potential finds in a cell of 320 atoms. By a sum over point charges, the charge's interaction with its copies makes the barrier too high by about 0.4 eV divided by the static permittivity, which wasn't calculated.", "An element's sites are numbered in the order in which the structure lists them.", "Fixed settings of the search for hops, unless a run says otherwise: BFGS relaxes the defect's forms to 0.015 eV/Å or for 150 steps, whichever comes first. A band starts with 5 to 9 images between its ends, and has springs of 1 eV/Å² and the improved tangent. FIRE moves it to 0.3 eV/Å or for 25 steps, and then, with its top image climbing and looser limits for the others, to 0.04 eV/Å or for 80 steps. A band that passes a resting place is split there. A top image that hasn't settled is then moved on its own, by BFGS. A hop is given up if its ends relax to other places, if over 0.12 eV/Å is left on its top image, or if an atom jumps over 2.2 Å between images. In a larger cell BFGS relaxes each form and saddle to 0.01 eV/Å or for 110 steps, with a saddle kept from moving along its band. Any band still running 120 minutes into the search is stopped, and so is any relaxation at 180 minutes.", "Fixed settings of DFT's correction of a hop: it takes up to 10 quasi-Newton steps, which start from the potential's force constants and move no atom over 0.2 Å. They end once the next is predicted to change the energy by under 0.02 eV, or 0.06 after the last that is allowed, and that change is added. A saddle whose first forces reach 0.15 eV/Å (rms) is also tested by a step off it, if any step is left.", "The remaining notes are on the crystal's structure and ground state.", "In a wide-gap oxide of Ti, V, Nb, Ta, Mo or W, the gap in r²SCAN is typically 0 to 15% below the measured edge of absorption, by our tests."], "caution": "Some of these results are doubtful; see the notes after them.", "structure": {"cell": {"a": 8.302, "c": 8.323}, "sites": [["Ba", "8c", 0.2495, 0.2495, 0], ["Zr", "2a", 0, 0, 0.2465], ["Zr", "4b", 0, 0.5, 0.2521], ["Ti", "2a", 0, 0, 0.7446], ["O", "2a", 0, 0, -0.0012], ["O", "2a", 0, 0, 0.5141], ["O", "4b", 0, 0.5, 0.0032], ["O", "8d", 0.2421, 0, 0.7533], ["O", "8d", 0.25, 0, 0.2558]], "relaxed_in": "r²SCAN", "starting_structure": "an ordered model of a disordered alloy, made by putting other elements into a structure from the Materials Project or the Crystallography Open Database and relaxing it with the learned potential PET-OMat"}, "values": {"barrier_eV": 1.31, "path_crosses_the_crystal": "in the ab plane", "hops_calculated_in_DFT": [{"between": "O1 and O5", "length_Å": 2.98, "direction": "along ⟨101⟩", "saddle_above_the_lowest_form_eV": 1.31}, {"between": "O4 and O3", "length_Å": 2.99, "direction": "along ⟨101⟩", "saddle_above_the_lowest_form_eV": 1.31}, {"between": "O2 and O5", "length_Å": 2.99, "direction": "along ⟨101⟩", "saddle_above_the_lowest_form_eV": 1.33}, {"between": "O4 and O5", "length_Å": 2.98, "direction": "along ⟨110⟩", "saddle_above_the_lowest_form_eV": 1.36}, {"between": "O4 and O3", "length_Å": 2.98, "direction": "along ⟨101⟩", "saddle_above_the_lowest_form_eV": 1.39}], "energy_above_the_lowest_form_eV": {"O1": 0.0, "O2": 0.0, "O4": 0.01, "O3": 1.06, "O5": 1.09}, "neighbours_of_the_moving_ion": {"at_the_limiting_saddle": "1 Zr at 1.93 Å and 2 Ba at 2.52 Å", "nearest_other_atom_there": "O at 2.82 Å", "nearest_Zr_there_had_they_not_moved": "1.74 Å", "nearest_Zr_when_it_is_on_its_lattice_site": "2 at 2.08 Å"}, "size_correction_in_the_barrier_eV": -0.06, "by_the_learned_potential_alone": {"barrier_eV": 1.44, "energies_along_the_limiting_hop_without_size_correction_eV": [0.03, 0.3, 1.1, 1.51, 1.39, 1.14, 1.02], "limiting_hop_bows_by_Å": 0.2}}, "ground_state": {"method": "r²SCAN", "program": "dft", "energy_above_hull_meV_per_atom": 10, "magnetic_order": "none"}, "notes_on_the_results": {"notes": ["As the potential relaxes it, without DFT, the vacancy is lowest at O1. It is 0.01 eV higher at O2, 0.03 eV higher at O4, 1.04 eV higher at O3 and 1.07 eV higher at O5.", "The path also needs 1 other kind of hop, with a lower saddle, which this calculation left to the potential.", "On the potential's vacancy and saddle, r²SCAN found forces of 0.09 eV/Å (rms). Relaxing them in r²SCAN moved atoms by up to 0.09 Å. That took 1 step for the vacancy and 1 step for the saddle.", "Joining hops into one network in all three directions takes 1.33 eV, by a calculation that rests partly on structures which only the potential relaxed.", "In the supercell the potential has 1.50 eV for the saddle that limits its own easiest path, and on the same structures, with no atom moved, a second potential, PET-OMat, has 1.31 eV.", "The search follows a limited number of forms and hops, and can miss a lower path. Of 22 candidate hops, 9 were followed to a saddle."]}, "run_times": {"this_property": ["The learned potential PET-MAD, relaxations and nudged elastic bands for a vacancy's hops (79 atoms, at least 9 paths, minima and saddles relaxed again with 319 atoms): 8.8 min on 16 vCPUs (Intel Xeon).", "The learned potential PET-MAD, finite-difference Hessian to precondition DFT's steps, 10 runs (79 atoms): 63 to 89 s each on 4 vCPUs, summing to 12 min.", "r²SCAN single point, 20 runs (79 atoms, 1 k-point, charged cell): 22 to 38 s each on 4 vCPUs (AMD EPYC), summing to 9.5 min.", "Together these used 3.7 vCPU-hours."]}}